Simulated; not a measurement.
{"formula": "NdIrSi", "space_group": "P2_13", "property": "surface energy and work function", "of": {"face": "(1 1 1)", "terminations": ["3 Si, with Ir at 0.48 Å beneath it as cut", "3 Nd, with 3 Ir at 1.12 Å beneath it as cut"]}, "method": {"name": "r²SCAN on a slab", "program": "our DFT code", "known_error": "In our r²SCAN tests, work functions were 0.2 eV too low on average and up to 0.7 (37 faces of 16 crystals), and five elements' mean surface energies within 21% of measurement; compounds' are untested."}, "notes": ["The surface stress is rough: in our test on one face of a metal, it went from 0.8 to 1.9 N/m with the mesh and the thickness.", "The cut breaks 14.4 Nd–Si (3.14 to 3.23 Å), 8.6 Nd–Nd (3.88 Å), 5.8 Nd–Ir (3.09 to 3.37 Å) and 4.3 Ir–Si (2.32 Å) bonds per nm², for the two new faces together.", "The slab's two sides differ, so its energy and stress are their means, and any pair of numbers is in the order of the terminations.", "The slab is bare and stoichiometric. A learned potential (PET-OMat) chose its cut and starting positions, from which r²SCAN relaxed it, with its middle held. A reconstruction may have been missed, and no other thickness was tried.", "The values leave out spin–orbit coupling.", "The remaining notes are on the crystal's structure and ground state.", "Nd is calculated as trivalent, with its 4f electrons held in the core, so their moment and levels are left out. Its PAW file is pslibrary's, regenerated with an added f projector that was set by agreement with VASP.", "The ground state's values with spin–orbit coupling are our DFT code's without it, plus the changes that VASP finds in r²SCAN, since our DFT code can't add it with our PAW files that hold 4f electrons in the core."], "caution": "The crystal's structure or ground state is in some doubt; see the notes after the results.", "values": {"mean_surface_energy_J_per_m2": 1.69, "work_function_eV": [4.52, 2.74], "mean_tensile_surface_stress_averaged_over_directions_N_per_m": 0.8, "outer_atoms_move_out_from_slab_middle_A": [{"Si": -0.13}, {"Nd": -0.21}]}, "structure": {"cell": {"a": 6.332}, "sites": [["Nd", "4a", 0.1235, 0.1235, 0.1235], ["Ir", "4a", 0.4312, 0.4312, 0.4312], ["Si", "4a", 0.8374, 0.8374, 0.8374]], "relaxed_in": "r²SCAN", "starting_structure": "a calculated one from the Materials Project", "slab": {"atoms": 36, "thickness_A": 11.0, "surface_cell": {"a": 8.96, "b": 8.96, "gamma": 60.0}}}, "ground_state": {"method": "r²SCAN", "program": "our DFT code", "energy_above_hull_meV_per_atom": 0, "magnetic_order_without_4f_moments": "none"}, "notes_on_the_results": {"notes": ["Another cut of this face gives 1.69 J/m², as the mean of its two sides.", "The remaining notes are on the crystal's structure and ground state.", "Learned potentials relaxed some other structures of this formula and put them higher, and DFT didn't calculate them, so one may still be lower."]}, "run_times": {"this_property": ["The learned potential PET-OMat, first guess at the structure, which DFT may not use (12 atoms): 11 s on 4 vCPUs (AMD EPYC).", "The learned potential PET-OMat, screening and relaxations of candidate slabs, 3 runs (at most 112 atoms): from 51 s (1 face) to 5.2 min (8 faces) on 16 vCPUs (AMD EPYC), summing to 7.7 min.", "Our DFT code, r²SCAN relaxation in a fixed cell, 6 runs (cell with vacuum): from 48 s (24 atoms, 36 k-points, 6 steps) to 3.0 min (36 atoms, 30 k-points, 10 steps) on 16 vCPUs (AMD EPYC), summing to 7.7 min.", "Our DFT code, r²SCAN single point, 9 runs: from 29 s (12 atoms, 945 k-points) to 87 s (36 atoms, 63 k-points, cell with vacuum) on 16 vCPUs, summing to 7.6 min.", "Together these used 6.2 vCPU-hours.", "These runs were for 6 cuts of its faces together."]}}